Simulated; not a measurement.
{"material": "amorphous Sc₀.₉Si₀.₁O₁.₅₅ on Ge", "family": "amorphous insulators on silicon, germanium and other cubic channels", "design": {"channel": "Ge", "host": "Sc", "guest": "Si", "share": 0.1, "nitrogen": 0}, "what": "one cell of amorphous Sc₀.₉Si₀.₁O₁.₅₅", "formula": "Sc38O65Si4", "method": "Quenched from the melt with the learned potential PET-MAD, which also gave the vibrations, and relaxed with its cell in r²SCAN (our DFT code). The gap with vibrations is from one snapshot, so its difference from the gap at rest is noisy. A gap is at Γ. It passes over one filled level for every 20 anions, and up to as many empty ones that are spread over fewer than ten atoms. The number of empty levels that are passed over is 1 in r²SCAN, 0 in HSE06, and in dielectric-dependent PBE0 0 at rest and 0 in the snapshot. So those four gaps may not all end on the same level. With no empty level passed over in each, and the same filled ones, the gaps would be 4.29, 5.48, 6.21 and 5.81 eV. Our DFT code is version 0.2.0, and VASP is version 6.6.1, in our patched build r10. PET-MAD gives forces in two ways, as the gradient of its energy and by a quicker direct prediction, which needn't agree with it. This cell was quenched with the gradient, and the glasses in the method's own check against measurements with the direct forces. The optical permittivity is from r²SCAN in VASP.", "check_against_measurements": {"summary": "This method failed its check, against internal photoemission from one group on 12 channels and photoemission from seven groups on silicon. Between channels, a change in the insulator's conduction edge over the channel's valence edge was 0.68 eV off (root mean square), where 0.5 was allowed and predicting no change gives 0.70. A change of insulator was 0.69 eV off for electrons, against 0.64, and 0.87 for holes, against 0.92. Without silica, both were about twice as far off as predicting no change. Against internal photoemission, the conduction edges of insulators other than silica lay 0.5 eV too low on silicon, on average, and 0.5 eV too high on germanium. Barriers for holes were 0.7 eV too high on average, and Al₂O₃'s and HfO₂'s on silicon 0.9 to 2.3 eV too high. Nine of the alloy channels weren't compared, SiGe among them. The channel's gap, which the barrier for electrons subtracts, is unchecked, as are the density, the permittivity and the bonds.", "properties": {}}, "caveats": ["By our own rule, a cell is partly crystallised if its cations' strongest Bragg peak is over half a perfect crystal's. Glassy ones have 0.15 to 0.4 of it, and some lie between.", "The hybrid's gaps of these glasses can miss those of real films by about 2 eV either way. Silica's is 9.9 eV against a measured 8.9 (Afanas'ev and Stesmans, 2000)."], "quench_ps": 14.1, "partly_crystallised": false, "density_g_cm3": 3.583, "optical_permittivity_zz": 4.042, "gap_ev": {"r2scan": 4.407, "hse06": 5.478, "dielectric_dependent_pbe0": 6.213, "dielectric_dependent_pbe0_with_vibrations": 5.814}, "cations": {"Sc": {"anions_around": 5.921, "median_bond_angstrom": 2.12}, "Si": {"anions_around": 4.0, "median_bond_angstrom": 1.623}}, "largest_force_left_ev_angstrom": 0.072, "structure_from_learned_potential": {"lattice_angstrom": [[10.989, 0.0, 0.0], [0.0, 10.989, 0.0], [0.0, 0.0, 10.989]], "sites_fractional": [["O", 0.3687, 0.1233, 0.0765], ["Sc", 0.0478, 0.3597, 0.6336], ["O", 0.9491, 0.7272, 0.8663], ["O", 0.3739, 0.3469, 0.1547], ["Sc", 0.7254, 0.6843, 0.2528], ["Sc", 0.6216, 0.8578, 0.0609], ["Sc", 0.6387, 0.1626, 0.9063], ["Sc", 0.4818, 0.6424, 0.4708], ["Sc", 0.5614, 0.7843, 0.7245], ["Sc", 0.3724, 0.4637, 0.9716], ["O", 0.1449, 0.0331, 0.0876], ["O", 0.7162, 0.6798, 0.0572], ["O", 0.4466, 0.926, 0.7244], ["O", 0.924, 0.3216, 0.5012], ["O", 0.1764, 0.4973, 0.6081], ["O", 0.3409, 0.5848, 0.1366], ["O", 0.1725, 0.9759, 0.625], ["Sc", 0.8731, 0.5904, 0.7645], ["O", 0.2649, 0.3278, 0.9208], ["O", 0.8954, 0.6406, 0.201], ["O", 0.1772, 0.2275, 0.6704], ["O", 0.6524, 0.072, 0.5173], ["O", 0.1734, 0.2913, 0.4149], ["Sc", 0.8131, 0.9186, 0.8072], ["O", 0.2158, 0.8066, 0.1957], ["O", 0.4708, 0.1561, 0.8177], ["O", 0.4313, 0.8476, 0.0709], ["O", 0.631, 0.396, 0.2959], ["O", 0.7451, 0.7743, 0.7246], ["O", 0.6972, 0.8599, 0.232], ["O", 0.7021, 0.0561, 0.7531], ["O", 0.4206, 0.24, 0.5879], ["Sc", 0.9788, 0.4788, 0.1489], ["Sc", 0.4084, 0.9918, 0.9385], ["Sc", 0.7445, 0.3211, 0.1444], ["Si", 0.4016, 0.0463, 0.3532], ["O", 0.2135, 0.8449, 0.917], ["O", 0.9373, 0.208, 0.7177], ["O", 0.7956, 0.1829, 0.0129], ["Sc", 0.1861, 0.2247, 0.0425], ["O", 0.5361, 0.663, 0.2835], ["Sc", 0.516, 0.0821, 0.643], ["Si", 0.4497, 0.2182, 0.1527], ["O", 0.0772, 0.6294, 0.0752], ["O", 0.3905, 0.0268, 0.5023], ["O", 0.9676, 0.1147, 0.2198], ["O", 0.7175, 0.2923, 0.7879], ["Sc", 0.3095, 0.571, 0.7173], ["Sc", 0.073, 0.0975, 0.7571], ["O", 0.0459, 0.0803, 0.4369], ["Sc", 0.3888, 0.7847, 0.2432], ["Sc", 0.7868, 0.7145, 0.5466], ["Sc", 0.3217, 0.8551, 0.5919], ["O", 0.4623, 0.1771, 0.3024], ["O", 0.7767, 0.5298, 0.6209], ["Sc", 0.4897, 0.4987, 0.2159], ["Sc", 0.5075, 0.3414, 0.4583], ["O", 0.0811, 0.8154, 0.4052], ["Sc", 0.0685, 0.8093, 0.759], ["O", 0.8028, 0.9067, 0.9904], ["O", 0.4296, 0.6901, 0.6509], ["Sc", 0.9909, 0.9264, 0.5145], ["Sc", 0.23, 0.4239, 0.3026], ["O", 0.2033, 0.7319, 0.6643], ["O", 0.5581, 0.7236, 0.8999], ["O", 0.7071, 0.5436, 0.8473], ["Sc", 0.2152, 0.1323, 0.5085], ["Sc", 0.099, 0.9774, 0.2613], ["O", 0.7712, 0.6049, 0.4041], ["O", 0.2323, 0.0723, 0.8766], ["Sc", 0.6329, 0.4381, 0.6995], ["O", 0.0186, 0.9652, 0.898], ["O", 0.951, 0.9488, 0.6909], ["O", 0.2798, 0.5949, 0.8905], ["Sc", 0.9251, 0.0544, 0.0571], ["Sc", 0.7814, 0.4267, 0.4368], ["Sc", 0.6602, 0.9251, 0.4091], ["Sc", 0.0643, 0.7154, 0.2499], ["Sc", 0.1217, 0.6496, 0.5148], ["Sc", 0.2396, 0.6999, 0.035], ["O", 0.4361, 0.4356, 0.7873], ["O", 0.3941, 0.469, 0.3723], ["O", 0.6055, 0.7828, 0.5184], ["Si", 0.6323, 0.608, 0.9558], ["Sc", 0.3446, 0.2728, 0.7613], ["O", 0.112, 0.3447, 0.1756], ["O", 0.4843, 0.9368, 0.307], ["Sc", 0.0055, 0.2483, 0.3412], ["O", 0.5794, 0.2409, 0.0874], ["O", 0.9832, 0.8702, 0.1576], ["O", 0.8277, 0.8727, 0.4586], ["O", 0.1106, 0.5594, 0.3443], ["Sc", 0.9045, 0.7525, 0.0438], ["O", 0.9716, 0.4417, 0.7814], ["O", 0.0294, 0.1992, 0.9483], ["O", 0.5545, 0.5061, 0.0304], ["O", 0.8737, 0.3676, 0.2713], ["Sc", 0.8927, 0.3058, 0.8848], ["O", 0.5817, 0.0018, 0.9656], ["O", 0.8536, 0.4197, 0.034], ["Sc", 0.7745, 0.1876, 0.6321], ["Si", 0.1546, 0.9729, 0.9555], ["O", 0.5285, 0.4914, 0.5587], ["O", 0.3354, 0.7501, 0.4345], ["O", 0.2587, 0.0536, 0.323], ["O", 0.971, 0.6998, 0.6162], ["O", 0.6743, 0.3158, 0.5468]]}, "structure_after_r2scan": {"lattice_angstrom": [[11.176, -0.059, 0.257], [-0.059, 10.926, 0.02], [0.257, 0.02, 10.862]], "sites_fractional": [["O", 0.3725, 0.1225, 0.0748], ["Sc", 0.0572, 0.3549, 0.6178], ["O", 0.953, 0.7061, 0.8666], ["O", 0.3768, 0.3474, 0.1546], ["Sc", 0.7193, 0.6771, 0.2477], ["Sc", 0.6326, 0.8595, 0.0593], ["Sc", 0.6429, 0.1681, 0.9007], ["Sc", 0.4745, 0.6439, 0.4746], ["Sc", 0.5512, 0.7792, 0.7271], ["Sc", 0.3783, 0.4648, 0.9699], ["O", 0.1481, 0.0371, 0.0876], ["O", 0.715, 0.6816, 0.0495], ["O", 0.4476, 0.9277, 0.7256], ["O", 0.9142, 0.3171, 0.5016], ["O", 0.1769, 0.5024, 0.5982], ["O", 0.3483, 0.5944, 0.1376], ["O", 0.1577, 0.9687, 0.6291], ["Sc", 0.8747, 0.5828, 0.7585], ["O", 0.2634, 0.333, 0.926], ["O", 0.8917, 0.6356, 0.1929], ["O", 0.1802, 0.2243, 0.6712], ["O", 0.6342, 0.0768, 0.4923], ["O", 0.1554, 0.293, 0.4285], ["Sc", 0.7799, 0.9328, 0.804], ["O", 0.2163, 0.8053, 0.1981], ["O", 0.4776, 0.1579, 0.8269], ["O", 0.4565, 0.8646, 0.0872], ["O", 0.6319, 0.4021, 0.2912], ["O", 0.7334, 0.7782, 0.7276], ["O", 0.7013, 0.8558, 0.23], ["O", 0.696, 0.0744, 0.7276], ["O", 0.4335, 0.2476, 0.5989], ["Sc", 0.9795, 0.4758, 0.1439], ["Sc", 0.4242, 0.9912, 0.9349], ["Sc", 0.7454, 0.3176, 0.1432], ["Si", 0.3975, 0.0455, 0.3617], ["O", 0.2708, 0.8638, 0.9395], ["O", 0.9438, 0.2069, 0.7149], ["O", 0.798, 0.1772, 0.0058], ["Sc", 0.1852, 0.2239, 0.0451], ["O", 0.5312, 0.6639, 0.2869], ["Sc", 0.5217, 0.0878, 0.6383], ["Si", 0.449, 0.217, 0.1526], ["O", 0.0821, 0.6278, 0.077], ["O", 0.3758, 0.0355, 0.5131], ["O", 0.9642, 0.1121, 0.2182], ["O", 0.7273, 0.3001, 0.7873], ["Sc", 0.2967, 0.5687, 0.7203], ["Sc", 0.0714, 0.0962, 0.7667], ["O", 0.0386, 0.0758, 0.4369], ["Sc", 0.387, 0.7846, 0.2427], ["Sc", 0.7793, 0.7165, 0.5481], ["Sc", 0.316, 0.8579, 0.6071], ["O", 0.456, 0.1765, 0.3038], ["O", 0.7784, 0.5298, 0.6152], ["Sc", 0.4863, 0.4985, 0.2173], ["Sc", 0.5112, 0.3426, 0.4586], ["O", 0.0735, 0.8217, 0.4], ["Sc", 0.0493, 0.8108, 0.753], ["O", 0.8184, 0.9089, 0.9847], ["O", 0.4187, 0.6888, 0.6557], ["Sc", 0.9768, 0.9219, 0.522], ["Sc", 0.2245, 0.4235, 0.314], ["O", 0.1963, 0.7321, 0.6795], ["O", 0.5463, 0.7113, 0.9024], ["O", 0.707, 0.5426, 0.8431], ["Sc", 0.1998, 0.1221, 0.5083], ["Sc", 0.0989, 0.9735, 0.2637], ["O", 0.7707, 0.6114, 0.4004], ["O", 0.2433, 0.0845, 0.8719], ["Sc", 0.629, 0.4383, 0.6992], ["O", 0.0533, 0.9426, 0.8995], ["O", 0.9353, 0.9569, 0.7069], ["O", 0.2778, 0.5901, 0.8958], ["Sc", 0.9343, 0.0481, 0.0537], ["Sc", 0.7801, 0.4323, 0.4358], ["Sc", 0.6551, 0.9224, 0.405], ["Sc", 0.0554, 0.7149, 0.2485], ["Sc", 0.1369, 0.6634, 0.5079], ["Sc", 0.2425, 0.6998, 0.0371], ["O", 0.4368, 0.4342, 0.787], ["O", 0.3893, 0.4627, 0.3779], ["O", 0.5998, 0.7786, 0.5227], ["Si", 0.6311, 0.6054, 0.9543], ["Sc", 0.3435, 0.2623, 0.7694], ["O", 0.1122, 0.3424, 0.1834], ["O", 0.4776, 0.9306, 0.3248], ["Sc", 0.9985, 0.2452, 0.3383], ["O", 0.5823, 0.2336, 0.0888], ["O", 0.9867, 0.8685, 0.1556], ["O", 0.8185, 0.8802, 0.4657], ["O", 0.1099, 0.5629, 0.3467], ["Sc", 0.908, 0.7526, 0.0386], ["O", 0.9754, 0.4389, 0.7693], ["O", 0.0315, 0.1908, 0.9434], ["O", 0.5585, 0.4987, 0.0327], ["O", 0.8711, 0.3648, 0.2688], ["Sc", 0.8973, 0.3027, 0.8798], ["O", 0.6061, 0.984, 0.9286], ["O", 0.8586, 0.4163, 0.0305], ["Sc", 0.7874, 0.2046, 0.6254], ["Si", 0.1806, 0.9752, 0.956], ["O", 0.5392, 0.4982, 0.5522], ["O", 0.3164, 0.744, 0.4485], ["O", 0.2578, 0.049, 0.3274], ["O", 0.9672, 0.7168, 0.6088], ["O", 0.6735, 0.3182, 0.546]]}, "run_times": ["r²SCAN and HSE06 on the channel's crystal in our DFT code (8 atoms): 44 s on 16 vCPUs (Intel Xeon).", "melt and quench of the insulator on the channel with PET-MAD, 10 runs (234 atoms): 520 to 1,463 s each on 16 vCPUs (AMD EPYC, Intel Xeon).", "r²SCAN relaxation of the stack in our DFT code, 10 runs (234 atoms): 180 to 473 s each on 16 vCPUs (AMD EPYC, Intel Xeon).", "melt, quench and vibrations of the glass with PET-MAD, on its energy's gradient, 6 runs (107 atoms): 3,267 to 3,553 s each on 4 vCPUs (AMD EPYC).", "r²SCAN relaxation of the glass in our DFT code, 6 runs (107 atoms): 120 to 359 s each on 16 vCPUs (AMD EPYC, Intel Xeon).", "levels of the glass in our DFT code, once with HSE06 and twice with dielectric-dependent PBE0, 6 runs (107 atoms): 250 to 1,252 s each on 16 vCPUs (AMD EPYC, Intel Xeon)."]}